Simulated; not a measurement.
{"material": "Ga(010) on HfSiO₄(101) (zircon structure)", "family": "metal films on oxides and halides", "design": {"metal": "Ga(010)", "substrate": "HfSiO4(101)"}, "interface": "Ga(010) on HfSiO₄(101) (zircon structure)", "metal_structure": "α-gallium", "model": "A clean film on a clean face, at 0 K. It is strained to a common cell with at least six of its atoms to a layer, and never to a smaller one or a multiple of that, even where the two lattices match, so it usually meets the face at many different sites. The work of adhesion is the work to part them, or twice the metal's surface energy if that is less. The contact angle follows from it by the Young–Dupré equation.", "method": "r²SCAN+rVV10 with PAW at 450 eV, in the DFT code. The learned potential PET-MAD searched for the face's reconstruction and the film's placing, and DFT relaxed the lowest that it found, with the ceramic's lower half held and the film's outer layers rigid. There is no dipole correction. Each material's crystal and surface energy, and an insulator's band edges, were calculated once beforehand, and aren't among this design's timed runs.", "check_against_measurements": {"summary": "The work of adhesion was compared with published wetting, mostly read at second hand (Harding 1970, Ogino 1973, Li 1992, Gladkikh 2015, and others). Nearly all is of liquid drops, whose works were divided by 0.78, the median ratio of the liquids' measured tensions to the calculated surface energies. On 46 pairs, changes were 0.73 J/m² off, against 0.84 for predicting none, but changes of substrate alone were no better than predicting none, and Fe, Co and Ni on silica came out about 1 J/m² too low. So the least change is supported only for a change of metal. A single contact angle, fitted to all pairs, does better, at 0.60. Pairs that reacted in the laboratory were left out, though some are allowed here, such as Ti on MgO. The angle was not scored, and the height and the barrier are unchecked. Three pairs that were found later, on Y₂O₃ and BaTiO₃, were missed by 0.4 to 0.6 J/m², and leave those figures nearly as they are. Only 16 of the listed crystals were compared, so the rest are unchecked, as are films of Sb, Bi and compounds.", "properties": {"work of adhesion": {"bar": "missed, with an error in a change of 0.73 J/m² where at most 0.45 was allowed, and 73% of signs right where 80% were needed", "least_change_taken_as_resolved": "0.8 J/m²"}}, "failed": {"a work of adhesion's change between two substrates": "an error in a change of 0.68 J/m², against a bar of 0.45 and 0.60 for predicting no change"}}, "caution": "Some of these results are doubtful; see the notes after them.", "work_of_adhesion_J_per_m2": 1.19, "work_to_part_J_per_m2": 1.19, "work_to_part_before_sides_relax_J_per_m2": 2.09, "work_to_part_by_PET_MAD_J_per_m2": 1.18, "given_back_as_sides_relax_J_per_m2": {"film": 0.28, "ceramic": 0.62}, "contact_angle_degrees": 96, "metal_surface_energy_J_per_m2": 1.32, "ceramic_surface_energy_mean_of_both_faces_J_per_m2": 2.01, "first_layer_above_highest_ceramic_atom_angstrom": 2.46, "first_layer_to_nearest_ceramic_atom": {"Ga–Hf": {"least_angstrom": 2.84, "mean_angstrom": 3.5, "film_atoms": 12, "film_atoms_near_the_least": 6, "near_means_within_angstrom": 0.35}, "Ga–O": {"least_angstrom": 1.9, "mean_angstrom": 3.12, "film_atoms": 12, "film_atoms_near_the_least": 3, "near_means_within_angstrom": 0.35}, "Ga–Si": {"least_angstrom": 2.68, "mean_angstrom": 4.16, "film_atoms": 12, "film_atoms_near_the_least": 2, "near_means_within_angstrom": 0.35}}, "in_the_top_angstrom_of_a_cell_of_the_bare_face": "4 O, 1 Hf and 1 Si", "area_angstrom2": 116.5, "film_principal_strains": [-0.0123, -0.0186], "angle_as_laid_between_film_shortest_in_plane_bond_and_face_shortest_repeat_degrees": 19.7, "k_mesh": [3, 2, 1], "electron_barrier_with_HSE06_edges_eV": 2.61, "ceramic_HSE06_gap_on_its_mesh_eV": 7.3, "barrier_range_over_the_middle_atoms_eV": 1.12, "barrier_definition": "The bulk's HSE06 conduction edge, lined up on the electrostatic potential at the slab's middle atoms, less the slab's r²SCAN+rVV10 Fermi level. The range is the span of those atoms' line-ups. That span is between single sites of a thin, relaxed slab, and isn't the mean's error. In 173 test designs the innermost atoms alone moved the mean by at most about 0.25 eV.", "bulk_HSE06_and_r2SCAN_edges_seconds_on_16_CPUs": 36, "crystals": ["Ga is indexed in Cmce, with a = 4.461 Å, b = 7.564 Å, c = 4.491 Å, as DFT relaxed it."], "structure_relaxed_by_PET_MAD": {"cell_angstrom": [[-7.13, 5.278, 0.0], [-7.814, -10.556, 0.0], [0.0, 0.0, 30.351]], "elements": ["Hf", "Hf", "Hf", "Hf", "O", "O", "O", "O", "O", "O", "O", "O", "O", "O", "O", "O", "O", "O", "O", "O", "Si", "Si", "Si", "Si", "Si", "Si", "Si", "Si", "O", "O", "O", "O", "O", "O", "O", "O", "O", "O", "O", "O", "O", "O", "O", "O", "Hf", "Hf", "Hf", "Hf", "Hf", "Hf", "Hf", "Hf", "O", "O", "O", "O", "O", "O", "O", "O", "O", "O", "O", "O", "O", "O", "O", "O", "Si", "Si", "Si", "Si", "Si", "Si", "Si", "Si", "O", "O", "O", "O", "O", "O", "O", "O", "O", "O", "O", "O", "O", "O", "O", "O", "Hf", "Hf", "Hf", "Hf", "Ga", "Ga", "Ga", "Ga", "Ga", "Ga", "Ga", "Ga", "Ga", "Ga", "Ga", "Ga", "Ga", "Ga", "Ga", "Ga", "Ga", "Ga", "Ga", "Ga", "Ga", "Ga", "Ga", "Ga", "Ga", "Ga", "Ga", "Ga", "Ga", "Ga", "Ga", "Ga", "Ga", "Ga", "Ga", "Ga", "Ga", "Ga", "Ga", "Ga", "Ga", "Ga", "Ga", "Ga", "Ga", "Ga", "Ga", "Ga", "Ga", "Ga", "Ga", "Ga", "Ga", "Ga", "Ga", "Ga", "Ga", "Ga", "Ga", "Ga", "Ga", "Ga", "Ga", "Ga", "Ga", "Ga", "Ga", "Ga", "Ga", "Ga", "Ga", "Ga"], "positions_angstrom": [[-8.638, -3.817, 5.626], [-3.12, -3.817, 5.626], [-4.731, 1.461, 5.626], [-7.027, -9.095, 5.626], [-7.653, -2.081, 5.501], [-2.135, -2.081, 5.501], [-11.56, -7.359, 5.501], [-6.042, -7.359, 5.501], [-6.104, 0.012, 5.5], [-0.586, 0.012, 5.5], [-10.011, -5.266, 5.5], [-4.492, -5.266, 5.5], [-4.743, -2.616, 5.895], [-6.354, 2.662, 5.895], [-8.65, -7.894, 5.895], [-10.261, -2.616, 5.895], [-7.083, -4.969, 6.289], [-8.694, 0.309, 6.289], [-3.176, 0.309, 6.289], [-12.601, -4.969, 6.289], [-7.352, -0.684, 6.246], [-1.834, -0.684, 6.246], [-11.259, -5.962, 6.246], [-5.741, -5.962, 6.246], [-10.205, -2.658, 7.476], [-4.687, -2.658, 7.476], [-6.298, 2.62, 7.476], [-8.594, -7.935, 7.476], [-8.87, -3.647, 7.64], [-3.351, -3.647, 7.64], [-4.963, 1.631, 7.64], [-7.258, -8.925, 7.64], [-7.235, -0.771, 7.919], [-1.716, -0.771, 7.919], [-11.142, -6.049, 7.919], [-5.623, -6.049, 7.919], [-5.956, -3.239, 8.279], [-7.567, 2.039, 8.279], [-9.863, -8.517, 8.279], [-11.474, -3.239, 8.279], [-10.02, -1.275, 8.279], [-4.501, -1.275, 8.279], [-6.113, 4.003, 8.279], [-8.408, -6.553, 8.279], [-7.362, -4.763, 8.593], [-8.973, 0.515, 8.593], [-3.455, 0.515, 8.593], [-12.88, -4.763, 8.593], [-6.277, -1.491, 9.657], [-7.888, 3.789, 9.606], [-10.185, -6.759, 9.6], [-11.78, -1.472, 9.638], [-9.144, -5.002, 10.056], [-10.719, 0.298, 10.042], [-5.209, 0.316, 10.06], [-14.647, -4.98, 10.036], [-7.674, -3.045, 10.082], [-9.264, 2.277, 10.022], [-3.756, 2.276, 10.045], [-13.196, -3.017, 10.057], [-7.954, -0.233, 10.328], [-2.421, -0.176, 10.312], [-11.915, -5.54, 10.319], [-6.363, -5.527, 10.312], [-4.764, -2.575, 10.659], [-6.388, 2.735, 10.717], [-8.732, -7.878, 10.711], [-10.308, -2.604, 10.727], [-9.004, -3.587, 10.828], [-3.449, -3.548, 10.797], [-5.09, 1.75, 10.782], [-7.406, -8.83, 10.769], [-7.832, -0.327, 11.978], [-2.354, -0.261, 11.935], [-11.83, -5.579, 11.943], [-6.27, -5.575, 11.956], [-6.507, -1.284, 12.042], [-8.19, 4.058, 12.06], [-10.535, -6.538, 12.084], [-12.099, -1.28, 12.056], [-8.996, -3.723, 12.46], [-3.355, -3.553, 12.396], [-4.972, 1.775, 12.43], [-7.382, -8.928, 12.417], [-9.103, -0.99, 12.686], [-3.72, -0.778, 12.643], [-13.145, -6.106, 12.792], [-7.563, -6.227, 12.673], [-6.067, -4.165, 12.664], [-7.576, 1.098, 12.68], [-2.23, 1.15, 12.79], [-11.716, -4.116, 12.656], [-5.024, -2.504, 12.812], [-6.806, 2.86, 12.845], [-9.001, -7.557, 12.832], [-10.548, -2.271, 12.861], [-19.106, -4.89, 16.111], [-20.269, 1.15, 16.116], [-19.342, -7.56, 15.609], [-23.182, -4.876, 16.664], [-23.532, -9.621, 14.299], [-25.52, -8.57, 15.682], [-18.952, -4.459, 13.749], [-22.71, -2.366, 15.578], [-21.802, -8.45, 15.755], [-25.466, -5.917, 15.556], [-24.316, -11.985, 15.542], [-28.291, -9.612, 13.743], [-14.351, -6.042, 17.198], [-17.864, -2.919, 17.213], [-17.804, -8.531, 17.462], [-21.085, -6.324, 17.307], [-20.011, -12.484, 17.333], [-22.865, -10.414, 17.169], [-17.08, -6.024, 17.126], [-20.894, -3.443, 17.192], [-20.113, -9.886, 17.108], [-23.73, -7.45, 17.231], [-22.696, -13.177, 17.174], [-26.051, -10.748, 17.166], [-17.793, -6.036, 19.645], [-21.358, -3.397, 19.645], [-20.397, -9.554, 19.645], [-23.962, -6.916, 19.645], [-23.002, -13.073, 19.645], [-26.567, -10.434, 19.645], [-17.667, -3.406, 19.645], [-21.232, -0.767, 19.645], [-20.271, -6.924, 19.645], [-23.836, -4.285, 19.645], [-22.876, -10.443, 19.645], [-26.441, -7.804, 19.645], [-16.01, -7.355, 21.07], [-19.575, -4.716, 21.07], [-18.615, -10.874, 21.07], [-22.18, -8.235, 21.07], [-21.22, -14.392, 21.07], [-24.784, -11.754, 21.07], [-15.884, -4.725, 21.07], [-19.449, -2.086, 21.07], [-18.489, -8.244, 21.07], [-22.054, -5.605, 21.07], [-21.094, -11.762, 21.07], [-24.658, -9.124, 21.07], [-16.49, -4.277, 23.427], [-20.055, -1.638, 23.427], [-19.095, -7.795, 23.427], [-22.66, -5.156, 23.427], [-21.7, -11.314, 23.427], [-25.265, -8.675, 23.427], [-18.969, -5.165, 23.427], [-22.534, -2.526, 23.427], [-21.574, -8.684, 23.427], [-25.139, -6.045, 23.427], [-24.178, -12.202, 23.427], [-27.743, -9.563, 23.427], [-14.708, -5.596, 24.851], [-18.273, -2.957, 24.851], [-17.313, -9.115, 24.851], [-20.878, -6.476, 24.851], [-19.917, -12.633, 24.851], [-23.482, -9.994, 24.851], [-17.187, -6.484, 24.851], [-20.752, -3.846, 24.851], [-19.791, -10.003, 24.851], [-23.356, -7.364, 24.851], [-22.396, -13.522, 24.851], [-25.961, -10.883, 24.851]]}, "structure_relaxed_by_DFT": {"cell_angstrom": [[-7.13, 5.278, 0.0], [-7.814, -10.556, 0.0], [0.0, 0.0, 30.351]], "elements": ["Hf", "Hf", "Hf", "Hf", "O", "O", "O", "O", "O", "O", "O", "O", "O", "O", "O", "O", "O", "O", "O", "O", "Si", "Si", "Si", "Si", "Si", "Si", "Si", "Si", "O", "O", "O", "O", "O", "O", "O", "O", "O", "O", "O", "O", "O", "O", "O", "O", "Hf", "Hf", "Hf", "Hf", "Hf", "Hf", "Hf", "Hf", "O", "O", "O", "O", "O", "O", "O", "O", "O", "O", "O", "O", "O", "O", "O", "O", "Si", "Si", "Si", "Si", "Si", "Si", "Si", "Si", "O", "O", "O", "O", "O", "O", "O", "O", "O", "O", "O", "O", "O", "O", "O", "O", "Hf", "Hf", "Hf", "Hf", "Ga", "Ga", "Ga", "Ga", "Ga", "Ga", "Ga", "Ga", "Ga", "Ga", "Ga", "Ga", "Ga", "Ga", "Ga", "Ga", "Ga", "Ga", "Ga", "Ga", "Ga", "Ga", "Ga", "Ga", "Ga", "Ga", "Ga", "Ga", "Ga", "Ga", "Ga", "Ga", "Ga", "Ga", "Ga", "Ga", "Ga", "Ga", "Ga", "Ga", "Ga", "Ga", "Ga", "Ga", "Ga", "Ga", "Ga", "Ga", "Ga", "Ga", "Ga", "Ga", "Ga", "Ga", "Ga", "Ga", "Ga", "Ga", "Ga", "Ga", "Ga", "Ga", "Ga", "Ga", "Ga", "Ga", "Ga", "Ga", "Ga", "Ga", "Ga", "Ga"], "positions_angstrom": [[-8.638, -3.817, 5.626], [-3.12, -3.817, 5.626], [-4.731, 1.461, 5.626], [-7.027, -9.095, 5.626], [-7.653, -2.081, 5.501], [-2.135, -2.081, 5.501], [-11.56, -7.359, 5.501], [-6.042, -7.359, 5.501], [-6.104, 0.012, 5.5], [-0.586, 0.012, 5.5], [-10.011, -5.266, 5.5], [-4.492, -5.266, 5.5], [-4.743, -2.616, 5.895], [-6.354, 2.662, 5.895], [-8.65, -7.894, 5.895], [-10.261, -2.616, 5.895], [-7.083, -4.969, 6.289], [-8.694, 0.309, 6.289], [-3.176, 0.309, 6.289], [-12.601, -4.969, 6.289], [-7.352, -0.684, 6.246], [-1.834, -0.684, 6.246], [-11.259, -5.962, 6.246], [-5.741, -5.962, 6.246], [-10.205, -2.658, 7.476], [-4.687, -2.658, 7.476], [-6.298, 2.62, 7.476], [-8.594, -7.935, 7.476], [-8.87, -3.647, 7.64], [-3.351, -3.647, 7.64], [-4.963, 1.631, 7.64], [-7.258, -8.925, 7.64], [-7.235, -0.771, 7.919], [-1.716, -0.771, 7.919], [-11.142, -6.049, 7.919], [-5.623, -6.049, 7.919], [-5.956, -3.239, 8.279], [-7.567, 2.039, 8.279], [-9.863, -8.517, 8.279], [-11.474, -3.239, 8.279], [-10.02, -1.275, 8.279], [-4.501, -1.275, 8.279], [-6.113, 4.003, 8.279], [-8.408, -6.553, 8.279], [-7.362, -4.763, 8.593], [-8.973, 0.515, 8.593], [-3.455, 0.515, 8.593], [-12.88, -4.763, 8.593], [-6.266, -1.499, 9.677], [-7.878, 3.784, 9.629], [-10.177, -6.767, 9.629], [-11.774, -1.482, 9.665], [-9.141, -4.996, 10.025], [-10.714, 0.301, 10.025], [-5.205, 0.314, 10.039], [-14.645, -4.979, 10.017], [-7.674, -3.045, 10.059], [-9.266, 2.272, 10.007], [-3.761, 2.27, 10.023], [-13.201, -3.022, 10.038], [-7.956, -0.229, 10.308], [-2.422, -0.174, 10.293], [-11.918, -5.539, 10.297], [-6.368, -5.522, 10.292], [-4.759, -2.58, 10.632], [-6.384, 2.722, 10.679], [-8.726, -7.882, 10.685], [-10.302, -2.606, 10.689], [-9.005, -3.585, 10.813], [-3.451, -3.548, 10.792], [-5.091, 1.746, 10.776], [-7.41, -8.832, 10.767], [-7.827, -0.331, 11.959], [-2.346, -0.27, 11.92], [-11.816, -5.589, 11.926], [-6.261, -5.59, 11.941], [-6.499, -1.29, 11.996], [-8.18, 4.035, 11.997], [-10.506, -6.548, 12.008], [-12.079, -1.291, 11.986], [-8.991, -3.728, 12.432], [-3.358, -3.558, 12.39], [-4.966, 1.757, 12.415], [-7.38, -8.948, 12.405], [-9.1, -1.003, 12.649], [-3.718, -0.792, 12.605], [-13.13, -6.132, 12.754], [-7.542, -6.271, 12.637], [-6.049, -4.177, 12.636], [-7.569, 1.097, 12.648], [-2.211, 1.141, 12.76], [-11.71, -4.122, 12.622], [-5.022, -2.513, 12.834], [-6.797, 2.855, 12.855], [-8.994, -7.562, 12.86], [-10.538, -2.288, 12.866], [-19.114, -4.824, 16.131], [-20.328, 1.199, 16.109], [-19.291, -7.502, 15.578], [-23.217, -4.884, 16.502], [-23.573, -9.549, 14.345], [-25.577, -8.501, 15.669], [-18.943, -4.48, 13.757], [-22.763, -2.337, 15.506], [-21.784, -8.372, 15.663], [-25.528, -5.858, 15.466], [-24.378, -11.834, 15.496], [-28.286, -9.634, 13.745], [-14.375, -6.044, 17.16], [-17.888, -2.831, 17.172], [-17.842, -8.56, 17.474], [-21.124, -6.272, 17.278], [-20.132, -12.401, 17.311], [-22.717, -10.434, 17.119], [-17.129, -6.08, 17.091], [-20.987, -3.452, 17.126], [-20.092, -9.818, 17.051], [-23.744, -7.453, 17.18], [-22.803, -13.16, 17.1], [-26.146, -10.719, 17.123], [-17.806, -6.015, 19.597], [-21.371, -3.376, 19.597], [-20.41, -9.534, 19.597], [-23.975, -6.895, 19.597], [-23.015, -13.052, 19.597], [-26.58, -10.413, 19.597], [-17.68, -3.385, 19.597], [-21.245, -0.746, 19.597], [-20.284, -6.904, 19.597], [-23.849, -4.265, 19.597], [-22.889, -10.422, 19.597], [-26.454, -7.783, 19.597], [-16.023, -7.334, 21.022], [-19.588, -4.696, 21.022], [-18.628, -10.853, 21.022], [-22.193, -8.214, 21.022], [-21.232, -14.372, 21.022], [-24.797, -11.733, 21.022], [-15.897, -4.704, 21.022], [-19.462, -2.066, 21.022], [-18.502, -8.223, 21.022], [-22.067, -5.584, 21.022], [-21.106, -11.742, 21.022], [-24.671, -9.103, 21.022], [-16.503, -4.256, 23.379], [-20.068, -1.617, 23.379], [-19.108, -7.774, 23.379], [-22.673, -5.135, 23.379], [-21.713, -11.293, 23.379], [-25.278, -8.654, 23.379], [-18.982, -5.144, 23.379], [-22.547, -2.505, 23.379], [-21.587, -8.663, 23.379], [-25.152, -6.024, 23.379], [-24.191, -12.181, 23.379], [-27.756, -9.542, 23.379], [-14.721, -5.575, 24.804], [-18.286, -2.936, 24.804], [-17.326, -9.094, 24.804], [-20.89, -6.455, 24.804], [-19.93, -12.612, 24.804], [-23.495, -9.973, 24.804], [-17.2, -6.464, 24.804], [-20.764, -3.825, 24.804], [-19.804, -9.982, 24.804], [-23.369, -7.343, 24.804], [-22.409, -13.501, 24.804], [-25.974, -10.862, 24.804]]}, "notes_on_the_results": {"warnings": ["The first layer's atoms have moved sideways against one another by 1.2 Å in rms, so that layer has turned or rearranged under the rest of the film, and the results are for that structure. In PET-MAD this placing takes 1.18 J/m² to part, against a median of 1.07 for all 16.", "The first layer has been pulled out of shape. For 2 of its 12 Ga, the nearest atom of the film's other layers is 3.94 to 3.95 Å away, against 2.64 Å as it was laid. Parting the film just behind that layer wasn't calculated.", "In every placing that PET-MAD tried, some atom left its layer, so this interface is not abrupt.", "Ga(010) is a costly face of α-Ga (1.32 J/m², against 0.75 for (100) by the same method), so it overstates how strongly gallium can hold."]}, "run_times": ["search of a film's placings with PET-MAD (168 atoms): 333 s on 16 vCPUs (AMD EPYC).", "r²SCAN+rVV10 relaxation of a slab, 6 runs (72 to 168 atoms): 198 to 1,263 s each on 16 vCPUs (AMD EPYC, Intel Xeon).", "r²SCAN+rVV10 levels of a slab (168 atoms): 143 s on 16 vCPUs (Intel Xeon)."]}